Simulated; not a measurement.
{"formula": "ThVO4Br", "space_group": "C2/m", "property": "orbital make-up of the electronic states", "method": {"name": "r²SCAN, with Löwdin's projections of the states", "program": "our DFT code", "known_error": "In our tests on 61 crystals, our DFT code and VASP agreed within 0.05 eV on a centre and 1 point on a share nine times in ten, but another choice of orbitals often changes a share by 10 to 60% of itself, and typically moves a centre by 0.1 eV, or by 0.3 for an early metal's d and 0.7 for a metal's p."}, "notes": ["Our DFT code projects the states on free atoms' orbitals, made orthogonal by Löwdin's method, and our own script averages over energy, so counts and shares are approximate.", "A shell's centre is the mean energy of the middle 80% of its filled states, over all its element's atoms, and its marks are the means around their 10% and 90% points. Its count includes its share of the bonds, so a formally empty shell has one too.", "What a shell has below the lowest energy that is counted, as in the 2s bands of N, O and F, is left out, so its count can be short.", "Energies are from the valence-band top, and states are counted down to −12 eV. A shell may have gaps between its marks, so its centre is a mean and needn't be a level. Weight in a distant band can pull a mark far out, and the centre too.", "The shares of the highest filled and the lowest empty state are means over any states that are degenerate with them. Those within 0.3 eV can differ, since a flatter band nearby can outweigh that state.", "In reality the 5f states of Th are much changed by spin–orbit coupling and by correlation, which are left out, so their figures are only a rough guide.", "The rest of the states lies in shells that aren't named, such as most elements' outer s, or in no orbital, as between the atoms. Most metals' empty p shells aren't projected on, so their neighbours' counts and shares take in part of that weight.", "The d shell of Th is wide enough to take in part of the neighbours' states, so its weight in the filled states can be too high.", "The f shell of Th is empty in the free atom, so its count is mixed in from other states, and its weight in the filled states depends much on the projection.", "r²SCAN puts the empty f levels of Th too low, so their share of the lowest empty states can be too high.", "These states are calculated without spin–orbit coupling, which would split Br 4p, Th 5f and Th 6d.", "The remaining notes are on the crystal's structure and ground state.", "In our tests on thirteen oxides of pentavalent V, the gap in r²SCAN was from 13% narrower than the measured one to 30% wider, and more often wider."], "values": {"filled_shells": {"Th 6d": {"electrons_per_atom": 1.4, "centre_eV": -3.98, "lower_mark_eV": -5.3, "upper_mark_eV": -1.8}, "Th 5f": {"electrons_per_atom": 0.6, "centre_eV": -2.96, "lower_mark_eV": -4.7, "upper_mark_eV": -1.2}, "V 3d": {"electrons_per_atom": 2.9, "centre_eV": -4.48, "lower_mark_eV": -5.3, "upper_mark_eV": -3.3}, "O 2p": {"electrons_per_atom": 4.7, "centre_eV": -3.46, "lower_mark_eV": -5.1, "upper_mark_eV": -1.9}, "Br 4p": {"electrons_per_atom": 5.3, "centre_eV": -1.34, "lower_mark_eV": -2.9, "upper_mark_eV": -0.5}}, "shares_within_0.3_eV_of_the_valence_band_top_percent": {"Br 4p": 89, "Th 6d": 3, "Th 5f": 3, "O 2p": 1, "V 3d": 1, "the rest": 2}, "shares_within_0.3_eV_of_the_conduction_band_bottom_percent": {"V 3d": 65, "O 2p": 18, "Th 5f": 7, "Th 6d": 6, "Br 4p": 1, "the rest": 3}, "shares_of_the_highest_filled_state_percent": {"Br 4p": 89, "Th 5f": 3, "Th 6d": 3, "O 2p": 2, "V 3d": 1, "the rest": 2}, "shares_of_the_lowest_empty_state_percent": {"V 3d": 64, "Th 6d": 15, "O 2p": 14, "Br 4p": 3, "Th 5f": 2, "the rest": 2}}, "structure": {"cell": {"a": 10.499, "b": 7.199, "c": 6.871, "beta": 105.12}, "sites": [["Th", "4i", 0.2425, 0, 0.1358], ["V", "4i", 0.3642, 0, 0.7329], ["O", "4i", 0.2917, 0, 0.4833], ["O", "4i", 0.4709, 0, 0.2245], ["O", "8j", 0.1891, 0.3175, 0.1406], ["Br", "4i", 0.0187, 0, 0.7546]], "relaxed_in": "r²SCAN", "starting_structure": "a calculated one from the Alexandria database"}, "ground_state": {"method": "r²SCAN", "program": "our DFT code", "energy_above_hull_meV_per_atom": 0, "magnetic_order": "none"}, "run_times": {"this_property": ["Our DFT code, r²SCAN single point with density of states (14 atoms, 100 k-points, 900-point k-mesh for the density of states): 34 s on 16 vCPUs (Intel Xeon)."]}}